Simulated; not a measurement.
{"formula": "Cu2MgSiTe3S", "space_group": "Cm", "property": "doping limits", "method": {"name": "r²SCAN+rVV10 supercells of the charged native defects, at one k-point, corrected for their size, and set against HSE06's band edges", "program": "VASP 6.6.1, with our DFT code for the band edges and the permittivity, and pydefect 0.10.1 for the correction", "known_error": "Where two crystals' limits differed by 0.75 eV or more, the one with the lower value had reached the higher measured carrier density in 26 of 26 p-type pairs, mostly against three oxides, and 36 of 47 n-type ones, and in wide gaps the limits can be too hopeful by 0.7 eV or more."}, "notes": ["A limit is the Fermi level at which the first of these native defects costs nothing, and says nothing of whether a dopant dissolves or is shallow.", "The remaining notes are on the crystal's structure and ground state.", "r²SCAN+rVV10 puts Cu's and Ag's filled d levels too high, so such a compound's gap is typically 0.6 to 1.1 eV too narrow, and can close."], "caution": "Some of these results are doubtful; see the notes after them.", "structure": {"cell": {"a": 8.384, "b": 8.391, "c": 6.968, "beta": 125.8}, "sites": [["Cu", "4b", 0, 0.225, 0], ["Mg", "2a", 0.4545, 0, 0.4455], ["Si", "2a", 0.0048, 0, 0.4664], ["Te", "2a", 0.6314, 0, 0.2041], ["Te", "4b", 0.1253, 0.2365, 0.7413], ["S", "2a", 0.0916, 0, 0.2256]], "relaxed_in": "r²SCAN+rVV10", "starting_structure": "a calculated one from the Open Quantum Materials Database"}, "values": {"host_band_gap_eV": 1.72, "p_type_limit_above_valence_band_eV": -0.13, "n_type_limit_below_conduction_band_eV": 1.02, "growth_for_these_limits": "the best for each doping"}, "ground_state": {"method": "r²SCAN+rVV10", "program": "our DFT code", "energy_above_hull_meV_per_atom": 87, "magnetic_order": "none"}, "notes_on_the_results": {"notes": ["The limits are from vacancies of Cu, Mg, Si, Te and S; the vacancy of a whole SiTe₃S ion; interstitial Cu, Mg, Si, Te and S; the antisites S on Cu, S on Mg, S on Si, Te on Cu, Te on Mg, Te on Si, Cu on S, Cu on Te, Mg on S, Mg on Te, Mg on Cu, Si on Cu, Si on Mg, Cu on Mg, Cu on Si, Mg on Si, Si on S and Si on Te. Net charges are in brackets, with any spin. With its electrons paired, each is taken at its usual charges, or, if it has none, at growing charges of both signs, up to one that is too great for it, and beyond 4 only as far as its ions' full charges lead. Unpaired electrons are tried where one of those states has a level for them. A listed state needn't be the defect's stable one anywhere in the gap, and at a high charge may include carriers that the host traps beside it. No molecular ion was calculated as an interstitial. The supercell has 48 atoms, and its images lie 10.9 Å apart. There, at one mean-value k-point, away from Γ, VASP relaxed 131 defect structures with PBEsol, and then, with r²SCAN+rVV10, each defect's best at each charge that it held. A relaxation stops, often at its first step in the second functional, once it is predicted to gain under 4 meV more in the first or 8 meV in the second, and that gain is counted. One that runs out of steps may have up to 50 meV left. The size correction (after Kumagai and Oba) uses a static permittivity of 9.8 to 10.7 by axis.", "Aligned by the mean electrostatic potential, HSE06's valence-band top lies 0.47 eV below r²SCAN+rVV10's, and its conduction-band bottom 0.07 eV above r²SCAN+rVV10's, whose gap is 1.18 eV with the supercell's settings. These values leave out spin–orbit coupling, which narrows the ground state's gap by 0.08 eV. The chemical potentials are bounded by the crystal's competing phases, calculated in our DFT code with r²SCAN+rVV10 at 0 K. Any lower form of its own formula is ignored. These energies put the crystal 87 meV per atom above its competing phases of other formulas, so it is taken as level with them, which narrows the chemical potentials' range or fixes them. No growth is in equilibrium with so unstable a crystal. Its own atoms' chemical potentials are on average 0.09 eV higher than those that are used, and one element's may be many times that, which could shift a limit either way.", "p-type limit: −0.13 eV, counted from the valence-band top into the gap, and so inside the band. Only with the Fermi level there would Mg on Cu (+) cost nothing. By HSE06's edges that is too near the edge to tell whether p-type doping is hindered. This is with chemical potentials, counted from the elements at 0 K, of −0.10 eV for Cu, −2.12 eV for Mg, −0.02 eV for Si, −0.15 eV for Te and −1.28 eV for S, in equilibrium with solid Cu₄Si from our own calculations, solid MgS from the Materials Project, solid Si₂Te₃ from our own calculations, solid Cu₃SiTe₄ from Alexandria and solid Mg₂SiS₄ from the Materials Project. The limit depends on how stable solid Cu₄Si, solid Si₂Te₃ and solid Cu₃SiTe₄ really are, for which only a predicted structure was used.", "In that growth, with the Fermi level at the valence-band top, the formation energies, in the order in which the donors would pin it, are 0.13 eV for Mg on Cu (+), 0.35 eV for Si on Mg (2+), 1.24 eV for Si on Cu (3+), 0.45 eV for interstitial Cu (+), 1.07 eV for Te on Mg (2+), 1.09 eV for interstitial Mg (2+), 1.38 eV for Si on Cu (2+, spin 1/2), 0.70 eV for Si on Mg (+, spin 1/2), 1.54 eV for interstitial Si (2+), 2.85 eV for Te on Cu (3+), 2.03 eV for the Te vacancy (2+), 2.15 eV for Te on Cu (2+, spin 1/2), 2.59 eV for Te on Si (2+), 5.71 eV for the SiTe₃S vacancy (4+), 2.94 eV for Mg on S (2+), 3.06 eV for Mg on Te (2+), 1.56 eV for Te on Mg (+, spin 1/2), 1.58 eV for Te on Cu (+), 1.69 eV for Cu on S (+), 3.46 eV for S on Mg (2+), 2.06 eV for interstitial Mg (+, spin 1/2), 4.19 eV for S on Si (2+), 2.20 eV for Cu on Te (+), 2.21 eV for Te on Si (+, spin 1/2), 2.28 eV for the Te vacancy (+, spin 1/2), 2.48 eV for interstitial Si (+, spin 1/2), 3.57 eV for S on Cu (+), 3.58 eV for Mg on S (+, spin 1/2), 3.59 eV for S on Si (+, spin 1/2) and 3.73 eV for Mg on Te (+, spin 1/2). Where a defect costs more at a greater charge, by these energies it never takes that charge with the Fermi level in the gap. Mg on Cu (+) has 1 S at 2.44 Å and 3 Te at 2.71 to 2.76 Å, where Cu had 1 S at 2.28 Å and 3 Te at 2.56 to 2.59 Å.", "n-type limit: 1.02 eV, counted from the conduction-band bottom into the gap. With the Fermi level there, the Cu vacancy (−) costs nothing. This is with chemical potentials, counted from the elements at 0 K, of −0.10 eV for Cu, −1.91 eV for Mg, −0.02 eV for Si, −0.15 eV for Te and −1.49 eV for S, in equilibrium with solid Cu₄Si from our own calculations, solid MgS from the Materials Project, solid Si₂Te₃ from our own calculations, solid Cu₃SiTe₄ from Alexandria and solid MgTe from the Materials Project. The limit depends on how stable solid Cu₄Si, solid Si₂Te₃ and solid Cu₃SiTe₄ really are, for which only a predicted structure was used.", "In that growth, with the Fermi level at the conduction-band bottom, the formation energies, in the order in which the acceptors would pin it, are −1.02 eV for the Cu vacancy (−), −0.95 eV for Cu on Mg (−), −1.42 eV for the Mg vacancy (2−), −0.84 eV for Mg on Si (2−), −0.50 eV for Cu on Si (2−, spin 1/2), −0.58 eV for Cu on Si (3−), −0.02 eV for the Mg vacancy (−, spin 1/2), 0.21 eV for the Si vacancy (3−, spin 1/2), 0.53 eV for the Si vacancy (4−), 0.66 eV for Si on S (2−), 0.79 eV for Si on Te (2−), 1.69 eV for Cu on Te (3−), 1.17 eV for the S vacancy (2−), 2.34 eV for Cu on Te (4−, spin 1/2), 1.40 eV for S on Mg (2−), 2.99 eV for S on Mg (4−), 1.63 eV for the Te vacancy (2−), 0.91 eV for Si on S (−, spin 1/2), 1.13 eV for Si on Te (−, spin 1/2), 2.60 eV for interstitial S (2−), 2.61 eV for Cu on Te (2−, spin 1/2), 1.36 eV for the S vacancy (−, spin 1/2), 1.58 eV for Cu on S (−), 3.58 eV for Mg on Te (2−), 1.95 eV for Cu on Te (−), 2.04 eV for S on Mg (−, spin 1/2), 2.17 eV for the Te vacancy (−, spin 1/2) and 2.54 eV for interstitial S (−, spin 1/2). Where a defect costs more at a greater charge, by these energies it never takes that charge with the Fermi level in the gap. For a lower form of interstitial S (2−), interstitial Te (2−), a lower form of S on Mg (4−), Cu on S (3−), Mg on S (2−), Mg on S (4−), a lower form of Mg on Te (2−) and Mg on Te (4−) there is only a rough estimate from PBEsol, by which each would pin the Fermi level later. Around the Cu vacancy (−), its nearest S (at first 2.28 Å away) moves by under 0.05 Å on average, and its 3 nearest Te (at first 2.56 to 2.59 Å away) move about 0.15 Å inwards.", "The S vacancy (2+), the S vacancy (+), interstitial Si (4+), interstitial Si (3+), S on Cu (3+), S on Cu (2+), S on Mg (4+), S on Mg (+), S on Mg (3+), Te on Mg (4+), Te on Mg (3+), Cu on S (3+), Cu on S (2+), Cu on Te (3+), Cu on Te (2+), Mg on S (4+), Mg on S (3+), Mg on Te (4+) and Mg on Te (3+) are left out, since each doesn't hold that charge here, and takes electrons from the valence band or from distant atoms. S on Mg (3−) and Mg on Te (−) are left out, since each doesn't hold that charge here, and gives electrons to the conduction band or to distant atoms. Whether a defect holds a charge was tested only in PBEsol or r²SCAN, so a state that is left out might be held with the Fermi level between r²SCAN's band edge and HSE06's. The p-type limit lies beyond r²SCAN's own band edge, so such a state could pin the Fermi level sooner. A hole or an electron in a wide orbital that is made of a band's own states is taken to move with that band's edge from r²SCAN to HSE06. The formation energies above include that change, which is 0.94 eV for S on Cu (+), 0.94 eV for S on Mg (2+), 0.94 eV for S on Si (2+), 0.47 eV for S on Si (+, spin 1/2), 0.94 eV for Te on Cu (3+), 0.47 eV for Te on Cu (2+, spin 1/2), 0.47 eV for Te on Mg (+, spin 1/2), 0.94 eV for Te on Si (2+), 0.47 eV for Te on Si (+, spin 1/2), 0.47 eV for the Mg vacancy (−, spin 1/2) and 0.47 eV for Cu on Te (2−, spin 1/2)."]}, "run_times": {"this_property": ["Our DFT code, r²SCAN single point, 2 runs (8 atoms): 10 s (60 k-points) and 24 s (200 k-points) on 4 vCPUs (AMD EPYC).", "Our DFT code, r²SCAN single point with band energies, 2 runs (8 atoms, 60 k-points): 10 s (bands at 21 k-points) and 30 s (bands at 106 k-points) on 4 vCPUs (AMD EPYC).", "Our DFT code, HSE06 single point with band energies (8 atoms, 75 k-points, bands at 5 k-points): 2.0 min on 16 vCPUs (AMD EPYC).", "Our DFT code, r²SCAN single point with band energies (8 atoms, 100 k-points, bands at 4 k-points): 13 s on 4 vCPUs (AMD EPYC).", "Our DFT code, r²SCAN DFPT Γ-point phonons, permittivity and Born charges with their ground state (8 atoms, 120 k-points, further k-points of its own for the field's response): 71 s on 16 vCPUs (AMD EPYC).", "pydefect, finite-size charge corrections, 189 runs: 1 to 3 s each on 4 vCPUs (AMD EPYC), summing to 6.9 min.", "Its runs, timed or not, include those on the perfect crystal, and any on an element, but not those behind its hull of competing phases."]}}